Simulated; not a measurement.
{"formula": "Ca4Al6WO16", "space_group": "I-43m", "property": "the elastic constants, and the bulk, shear and Young's moduli, in a hybrid", "method": {"name": "small strains in a hybrid, starting from the crystal as relaxed in r²SCAN0", "program": "dft", "run_in": "r²SCAN0", "as_run": ["The DFT code strained the relaxed crystal in r²SCAN0. Its stresses are corrected for a coarse k-mesh by runs of r²SCAN."], "in_general": "The crystal is strained slightly along each independent direction, in the hybrid that relaxed it and its own magnetic order. Each cell's atoms are relaxed on a coarse k-mesh, and r²SCAN's change of stress on a fine one corrects for that, except in a magnetic or correlated insulator, or where a strain nearly closes r²SCAN's gap. The moduli are Hill's means at 0 K. The DFT code relaxes the crystal and each strained cell's atoms, and gives the stresses. Our own scripts combine them and fit the constants."}, "notes": ["The DFT code strained the relaxed crystal in r²SCAN0. Its stresses are corrected for a coarse k-mesh by runs of r²SCAN."], "values": {"bulk_modulus_in_GPa": 93, "shear_modulus_in_GPa": 39, "Young's_modulus_in_GPa": 103}, "structure": {"cell": {"a": 9.324}, "sites": [["Ca", "8c", 0.2495, 0.2495, 0.2495], ["Al", "12d", 0.25, 0.5, 0], ["W", "2a", 0, 0, 0], ["O", "8c", 0.109, 0.109, 0.109], ["O", "24g", 0.1548, 0.1548, 0.5396]], "relaxed_in": "r²SCAN0", "starting_structure": "a calculated one from the Materials Project"}, "notes_on_the_results": {"notes": ["Elastic constants in GPa (atoms relaxed under strains of about 1%): C₁₁ = 120, C₁₂ = 79.4, C₄₄ = 60.0.", "A polycrystal, by Hill's mean: bulk modulus 93.0 GPa, shear modulus 39.0 GPa, Young's modulus 103 GPa, Poisson's ratio 0.32.", "Held at r²SCAN0's lattice and not its own, and with its atoms relaxed, r²SCAN gives a bulk modulus of 92.2 GPa and a shear modulus of 36.2 GPa."]}, "run_times": {"this_calculation": ["r²SCAN relaxation in a fixed cell for the elastic constants, 3 runs (27 atoms, 4×4×4 k-mesh): from 10 s (4 steps) to 61 s (6 steps) on 16 vCPUs, summing to 88 s.", "r²SCAN0 relaxation in a fixed cell for the elastic constants, 2 runs (27 atoms, 2×2×2 k-mesh, 5 steps): 17 to 54 s each on 16 vCPUs.", "r²SCAN single point for the elastic constants, 4 runs (27 atoms): from 7 s (2×2×2 k-mesh) to 23 s (4×4×4 k-mesh) on 4 vCPUs (AMD EPYC), summing to 61 s.", "Together these used 46 vCPU-minutes."]}}